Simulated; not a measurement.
{"formula": "K3Mg2SnCl9", "space_group": "P-3m1", "property": "spin–orbit splittings at the band edges", "method": {"name": "r²SCAN with spin–orbit coupling", "program": "dft", "known_error": "In our tests on 11 semiconductors with no atom heavier than tellurium, r²SCAN's split-off energies were typically 5% under the measured ones (in Carrier and Wei, arXiv:cond-mat/0403409), while its gaps are usually too narrow, and its spin splittings have had only one test against measurement (Sakano et al., arXiv:1205.3005)."}, "notes": ["The bands, and so the gap, were made self-consistent with spin–orbit coupling, with no atom moved.", "The crystal has an inversion, which with time reversal keeps every level twofold, so no band's spins are split.", "The remaining notes are on the crystal's structure and ground state.", "The gap of a halide in r²SCAN+rVV10 is typically 25 to 35% too narrow, by our tests.", "With spin–orbit coupling a gap in r²SCAN+rVV10 is usually too narrow, so it needn't be nearer the real one than the gap without."], "caution": "Some of these results are doubtful; see the notes after them.", "values": {"r²SCAN_gap_without_the_coupling_eV": 3.77, "r²SCAN_gap_with_the_coupling_eV": 3.66, "valence_top_at": "K", "conduction_bottom_at": "A", "valence_spin_splitting_meV": 0, "valence_spin_splitting_coefficient_α_eV_Å": 0, "conduction_spin_splitting_meV": 0, "conduction_spin_splitting_coefficient_α_eV_Å": 0}, "structure": {"cell": {"a": 7.151, "c": 9.162}, "sites": [["K", "1a", 0, 0, 0], ["K", "2d", "1/3", "2/3", 0.2932], ["Mg", "2d", "1/3", "2/3", 0.8448], ["Sn", "1b", 0, 0, 0.5], ["Cl", "3e", 0.5, 0, 0], ["Cl", "6i", 0.1715, 0.8285, 0.691]], "relaxed_in": "r²SCAN+rVV10", "starting_structure": "a calculated one from the Alexandria database"}, "ground_state": {"method": "r²SCAN+rVV10", "program": "dft", "energy_above_hull_meV_per_atom": 65, "magnetic_order": "none"}, "notes_on_the_results": {"notes": ["Without the coupling, the conduction edge at A has three levels within 356 meV. With it, the second pair of levels there lies 412 meV higher than the first, and the third 593 meV higher. The closest fit to one threefold level has a split-off energy of 386 meV. That doesn't count as a value, since levels so far apart may be unrelated, and fit by chance.", "Without the coupling, the valence edge isn't a threefold level that lies clear of the other bands, so it gets no split-off energy."]}, "run_times": {"this_property": ["r²SCAN single point, 2 runs (15 atoms): 12 s (36 k-points) and 16 s (108 k-points) on 4 vCPUs (Intel Xeon).", "r²SCAN single point with band energies, 2 runs (15 atoms, 36 k-points): 22 s (bands at 12 k-points) and 25 s (bands at 25 k-points) on 4 vCPUs (Intel Xeon).", "r²SCAN+SOC single point with band energies (15 atoms, 36 k-points, with a search for the band edges over many further k-points): 22 s on 16 vCPUs (Intel Xeon).", "Together these used 11 vCPU-minutes."]}}